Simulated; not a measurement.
{"reaction": "SnH3I → SnH2 + HI", "what": "Reductive elimination of H–I from trihydridoiodotin, in the gas", "about": "Each species is calculated as one uncharged molecule in vacuum, in its lowest form found, whatever its form in a real solid, liquid or vapour. Molecules are chosen to fill series, and some have never been made.", "series": ["Reductive elimination of H–I from MH3I, in the gas", "Reductive elimination of H–X from SnH3X, in the gas"], "method": {"program": "The DFT code, in Gaussian basis sets, with all electrons and scalar relativity (X2C).", "structures": "Shapes, conformers and spins were searched with the learned potential OrbMol-v2. The lowest few of each spin were then relaxed in PBE0-D3(BJ), which also gave the harmonic vibrations. That used x2c-TZVPPall on C and H, and the energies' basis on other atoms.", "energies": "Single points on those structures, each with a search for lower electronic states, in x2c-TZVPPall (quadruple zeta from K on) with added diffuse functions, and with no counterpoise correction. Open shells are unrestricted, and so is a singlet where that lowers it. Each species has the spin that is lowest in ωB97M-V, which is the main method. ωB97M(2) is a double hybrid.", "CCSD(T)": "On restricted Hartree–Fock orbitals, in x2c-TZVPPall, plus MP2's change on going to x2c-QZVPPall with added diffuse functions. Hf to Hg instead have cc-pwCVTZ-PP and cc-pwCVQZ-PP, with core potentials. The valence is correlated, with any shells just under it, and the rest is frozen. It isn't extrapolated to a complete basis.", "thermal_terms": "An ideal gas at 1 bar, of rigid rotors with PBE0-D3(BJ)'s unscaled harmonic vibrations. The entropy of modes under about 100 cm⁻¹ is damped by Grimme's formula. Only one conformer counts, so entropies and free energies of floppy molecules are rough. All the methods share these terms, and the spin–orbit shift.", "charges_and_bond_orders": "Intrinsic charges and spin populations come from the DFT code's own form of intrinsic atomic orbitals, and bond orders are Wiberg–Mayer indices in similar orbitals.", "spin_orbit_coupling": "Its shift is that of self-consistent two-component PBE0, in a triple-zeta basis with spin–orbit core potentials on heavy atoms. A light degenerate radical has its first-order lowering instead, and a free F, Cl or Br atom has its hydride's shift plus that lowering (an atom's from the DFT code's built-in PBE atom)."}, "check_against_measurements": "This reaction counts as unchecked, as the check had too few cases like it. On 16 measured enthalpies of reductive elimination (of H2, CH4, SiH4 or a halogen, mostly from groups 13 and 14), ωB97M-V is off by a mean of 11 kJ/mol (3.7%), and passes the marks that were set beforehand.", "check_of_the_search": "Of 139 random reactions that were searched again, with 2.5 times the effort and other random starts, 0 of 263 species and 2 of 32 saddles came out over 4 kJ/mol lower. The largest fall in a barrier was 41 kJ/mol (13%). The reaction enthalpies moved by a mean of 0.1 kJ/mol (0.04%). That leaves out 1 whose repeat hadn't ended.", "products_less_reactants": {"enthalpy_at_298_K_kJ_per_mol": {"ωB97M-V": 179.9, "PBE0-D3(BJ)": 188.4, "r²SCAN-D4": 190.5, "ωB97M(2)": 186.0, "CCSD(T)": 174.7}, "agreement": "The 5 values agree on its sign. They span 16 kJ/mol, or 9% of ωB97M-V's.", "its_parts_kJ_per_mol": {"ωB97M-V electronic energy": 190.5, "spin–orbit shift": -0.8, "PBE0-D3(BJ) zero-point energy": -14.9, "heating to 298 K": 5.2}, "PBE0-D3(BJ)_entropy_at_298_K_J_per_mol_K": 140, "ωB97M-V_Gibbs_energy_at_1_bar_kJ_per_mol": {"298 K": 138, "500 K": 110, "700 K": 82}, "D3(BJ)_dispersion's_part_of_PBE0's_value_kJ_per_mol": 5.6}, "barrier": {"path": "One step, in the reactant's spin, in which a hydrogen moves from the centre to the ligand, which leaves. No other mechanism was searched, and one may be faster.", "search": "It's the lowest found in 16 tries with the learned potential OrbMol-v2, refined in PBE0-D3(BJ). It was followed downhill to both sides in PBE0-D3(BJ) too.", "check_against_measurements": "This reaction counts as unchecked, as the check had too few cases like it. A check on 9 measured activation energies (of β-hydride elimination from alkyls of B, Al and Ga, and of the decay of SiH4, Si2H6 and GeH4) missed its marks, as only 5 gave a saddle in PBE0. With ωB97M-V added for such saddles, 9 of the same cases give one, and ωB97M-V is off by a mean of 10 kJ/mol (6.3%), and most on Si2H6, whose saddle lies under its products. Its changes between like molecules are 83% off, and too few are clear for a verdict.", "from_the_separate_reactants_to_the_saddle_without_tunnelling": {"enthalpy_at_298_K_kJ_per_mol": {"ωB97M-V": 186.9, "PBE0-D3(BJ)": 165.6, "r²SCAN-D4": 156.6, "ωB97M(2)": 189.3, "CCSD(T)": 173.6}, "agreement": "The 5 values agree on its sign. They span 33 kJ/mol, or 18% of ωB97M-V's.", "its_parts_kJ_per_mol": {"ωB97M-V electronic energy": 198.1, "spin–orbit shift": -0.7, "PBE0-D3(BJ) zero-point energy": -10.7, "heating to 298 K": 0.2}, "PBE0-D3(BJ)_entropy_at_298_K_J_per_mol_K": 13, "ωB97M-V_Gibbs_energy_at_1_bar_kJ_per_mol": {"298 K": 183, "500 K": 181, "700 K": 178}, "D3(BJ)_dispersion's_part_of_PBE0's_value_kJ_per_mol": -0.2}, "saddle_in_PBE0-D3(BJ)": {"imaginary_wavenumber_cm⁻¹": 395, "breaking": [{"bond": "Sn–H", "length_Å": 1.883, "order": 0.54}, {"bond": "Sn–I", "length_Å": 3.1, "order": 0.69}], "forming": [{"bond": "I–H", "length_Å": 1.887, "order": 0.44}], "moving_hydrogen's_intrinsic_charge_e": 0.02, "centre's_intrinsic_charge_e": 0.36, "atoms_Å": "Sn 0.000 0.000 0.000; H 0.842 0.229 -1.669; H -1.074 1.286 0.444; H 1.087 -0.056 1.350; I 1.844 1.828 -1.694"}}, "rates": {"method": "Transition-state theory for this one path, with no tunnelling or recrossing. It's capped where the step or its reverse would outrun the collisions of hard spheres 5 Å across. It's the forward rate alone, in the high-pressure limit, so a small molecule at a reactor's pressure can be far slower, and a surface far faster. The rates aren't checked against measurements, and an error of 10 kJ/mol changes one 8-fold at 300 °C. The methods share their entropies, whose error can be tenfold too, and isn't in the spread.", "200 °C": {"log10_of_the_rate_per_s": {"ωB97M-V": -7.0, "PBE0-D3(BJ)": -4.6, "r²SCAN-D4": -4.0, "ωB97M(2)": -7.2, "CCSD(T)": -5.5}, "spread_across_methods_in_powers_of_ten": 3.2, "in_ωB97M-V": {"set_by": "the saddle", "ΔH_kJ_per_mol": 186, "log10_of_the_prefactor_of_exp(−ΔH/RT)_per_s": 13.6}}, "300 °C": {"log10_of_the_rate_per_s": {"ωB97M-V": -3.3, "PBE0-D3(BJ)": -1.4, "r²SCAN-D4": -0.5, "ωB97M(2)": -3.5, "CCSD(T)": -2.1}, "spread_across_methods_in_powers_of_ten": 3.0, "in_ωB97M-V": {"set_by": "the saddle", "ΔH_kJ_per_mol": 186, "log10_of_the_prefactor_of_exp(−ΔH/RT)_per_s": 13.7}}, "400 °C": {"log10_of_the_rate_per_s": {"ωB97M-V": -0.7, "PBE0-D3(BJ)": 0.9, "r²SCAN-D4": 1.6, "ωB97M(2)": -0.9, "CCSD(T)": 0.3}, "spread_across_methods_in_powers_of_ten": 2.5, "in_ωB97M-V": {"set_by": "the saddle", "ΔH_kJ_per_mol": 186, "log10_of_the_prefactor_of_exp(−ΔH/RT)_per_s": 13.7}}}, "species": [{"species": "SnH3I", "name": "trihydridoiodotin", "formula": "H3ISn", "spin": "singlet", "starts_relaxed": {"by the learned potential": 16, "by DFT, until clearly higher": 3}, "in_PBE0-D3(BJ)": {"bonds_to_the_centre": [{"ligand": "H", "count": 3, "distances_Å": {"Sn–H": 1.702}, "bond_order": 0.93, "relaxed_force_constant_N_per_m": 225, "ligand's_intrinsic_charge_e": -0.13}, {"ligand": "I", "count": 1, "distances_Å": {"Sn–I": 2.686}, "bond_order": 0.95, "relaxed_force_constant_N_per_m": 155, "ligand's_intrinsic_charge_e": -0.25}], "angles_degrees": {"H–Sn–H": [112], "H–Sn–I": [107]}, "centre's_charge_e": {"intrinsic": 0.63, "Bader": 1.4}, "dipole_moment_D": 1.97, "highest_filled_level_eV": -7.55, "orbital_gap_eV": 6.14, "zero_point_energy_kJ_per_mol": 54.3, "entropy_at_298_K_J_per_mol_K": 296, "strongest_harmonic_infrared_bands_[cm⁻¹,km/mol]": [[451, 21], [678, 284], [705, 113], [1957, 75], [1965, 250]], "atoms_Å": "Sn 0.000 0.000 0.000; H -0.194 -1.163 -1.228; H -1.472 0.766 0.381; H 0.753 -0.656 1.379; I 1.643 1.893 -0.965"}}, {"species": "SnH2", "name": "tin dihydride", "formula": "H2Sn", "spin": "singlet", "spins_tried": ["singlet", "triplet"], "starts_relaxed": {"by the learned potential": 18, "by DFT, until clearly higher": 6}, "in_PBE0-D3(BJ)": {"bonds_to_the_centre": [{"ligand": "H", "count": 2, "distances_Å": {"Sn–H": 1.774}, "bond_order": 0.97, "relaxed_force_constant_N_per_m": 176, "ligand's_intrinsic_charge_e": -0.16}], "angles_degrees": {"H–Sn–H": [91]}, "centre's_charge_e": {"intrinsic": 0.32, "Bader": 0.84}, "dipole_moment_D": 0.67, "highest_filled_level_eV": -6.62, "orbital_gap_eV": 3.63, "zero_point_energy_kJ_per_mol": 25.4, "entropy_at_298_K_J_per_mol_K": 230, "strongest_harmonic_infrared_bands_[cm⁻¹,km/mol]": [[786, 76], [1730, 846]], "atoms_Å": "Sn 0.000 0.000 0.000; H 1.169 0.105 -1.330; H 1.075 -1.102 0.882"}}, {"species": "HI", "name": "hydrogen iodide", "formula": "HI", "smiles": "I", "spin": "singlet"}], "run_times": ["search over shapes, conformers and spins, with the learned potential OrbMol-v2, 3 runs (2 to 5 atoms): 10 to 21 s each on 4 vCPUs (AMD EPYC).", "PBE0-D3(BJ) relaxations and vibrations, in the DFT code, 3 runs (2 to 5 atoms): 9 to 204 s each on 4 vCPUs (AMD EPYC).", "single points in four functionals, with PBE0's charges and bond orders, in the DFT code, 4 runs (2 to 5 atoms): 8 to 70 s each on 4 vCPUs (AMD EPYC).", "PBE0 single points without and with spin–orbit coupling, in the DFT code, 4 runs (2 to 5 atoms): 3 to 8 s each on 4 vCPUs (AMD EPYC).", "CCSD(T) in a triple-zeta basis, and MP2 in a quadruple-zeta one, in the DFT code, 2 runs (5 atoms): 21 to 23 s each on 8 vCPUs (AMD EPYC).", "CCSD(T) in a triple-zeta basis, and MP2 in a quadruple-zeta one, in the DFT code, 2 runs (2 to 3 atoms): 3 to 6 s each on 4 vCPUs (AMD EPYC).", "search for the saddle point, with the learned potential OrbMol-v2 (5 atoms): 43 s on 4 vCPUs (AMD EPYC).", "PBE0-D3(BJ) saddle search and vibrations, in the DFT code (5 atoms): 253 s on 4 vCPUs (AMD EPYC)."]}